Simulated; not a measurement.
{"formula": "TaCoGa", "space_group": "P-62m", "property": "a calculation that gave no result", "of": {"calculation": "magnetocrystalline anisotropy", "settings": {"functional": "r2SCAN", "self-consistent": false}}, "method": {"name": "magnetocrystalline anisotropy, for the crystal as relaxed in r²SCAN", "program": "dft"}, "notes": ["The remaining notes are on the crystal's structure and ground state.", "r²SCAN puts the magnetic metals Cr, Fe and Co too low in energy beside many of their compounds, so one that has been made can seem unstable, most of all where that element is among its competing phases.", "r²SCAN can give a metal moments that are too large, or that the real one lacks, and can choose the wrong order."], "structure": {"cell": {"a": 6.917, "c": 3.039}, "sites": [["Ta", "3f", 0.3852, 0, 0], ["Co", "1a", 0, 0, 0], ["Co", "2d", "1/3", "2/3", 0.5], ["Ga", "3g", 0.724, 0, 0.5]], "relaxed_in": "r²SCAN", "starting_structure": "a calculated one from the Alexandria database"}, "ground_state": {"method": "r²SCAN", "program": "dft", "energy_above_hull_meV_per_atom": 54, "magnetic_order": "ferromagnetic"}, "notes_on_the_results": {"notes": ["The anisotropy is not settled, since the spins' response to spin–orbit coupling comes out unstable. An unstable response may be the method's fault, or the calculated collinear order may be no minimum.", "The remaining notes are on the crystal's structure and ground state.", "Spin–orbit coupling takes the ground state's density of states at the Fermi level from 0.07 to 0.10 per eV per atom."]}, "run_times": {"this_calculation": ["r²SCAN single point with force-theorem magnetic anisotropy, stopped by an error, 3 runs (9 atoms, 432 k-points, spin-polarised): 50 to 76 s each on 16 vCPUs (AMD EPYC), summing to 3.3 min."]}}